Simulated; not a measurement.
{"formula": "AgAlTe2", "space_group": "I-42d", "property": "Seebeck coefficient against doping and temperature", "of": {"carriers": "holes"}, "method": {"name": "Boltzmann equation at a constant relaxation time, on HSE06's bands with spin–orbit coupling, as our own script fitted them to its levels and r²SCAN's", "program": "The DFT code and BoltzTraP2 26.3.1", "known_error": "In our only tests with gaps over 1 eV in r²SCAN, on three oxides and TiCoSb, whose gaps reach 2.2 eV, it fell short of all 14 measured coefficients, typically by a third."}, "notes": ["BoltzTraP2 interpolated the bands from 123 k-points that symmetry leaves distinct, and misses further points near the edges by about 4 meV.", "Each mass is that of one parabolic band with as many holes and the same conductivity or Seebeck coefficient.", "The values without an axis are for grains of all orientations side by side.", "While one sign of carrier conducts, the coefficient depends on how the relaxation time changes with energy, and not on its length. The second set of values has scattering in proportion to the density of states, which in doped crystals missed measurements by more, nearly always falling short, and sometimes had the wrong sign.", "Doping only moves the Fermi level in the static crystal's bands, which is crude at 10²¹ per cm³. Phonon drag and polarons are left out, and whether the crystal can be so doped or so heated isn't calculated.", "The remaining notes are on the crystal's structure and ground state.", "r²SCAN+rVV10 puts Cu's and Ag's filled d levels too high, so such a compound's gap is typically 0.6 to 1.1 eV too narrow, and can close.", "With spin–orbit coupling a gap in r²SCAN+rVV10 is usually too narrow, so it needn't be nearer the real one than the gap without."], "structure": {"cell": {"a": 6.346, "c": 12.017}, "sites": [["Ag", "4a", 0, 0, 0], ["Al", "4b", 0, 0, 0.5], ["Te", "8d", 0.2708, 0.25, 0.125]], "relaxed_in": "r²SCAN+rVV10", "starting_structure": "a measured one from the Crystallography Open Database"}, "values": {"net_doping_per_cm3": [1e+18, 1e+19, 1e+20, 1e+21], "seebeck_coefficient_microvolt_per_K": {"300 K": [408, 226, 107, 40], "600 K": [551, 358, 191, 75], "900 K": [633, 436, 251, 103]}, "seebeck_coefficient_with_scattering_by_density_of_states_microvolt_per_K": {"300 K": [318, 138, 38, 10], "600 K": [438, 246, 93, 19], "900 K": [516, 321, 146, 31]}, "seebeck_coefficient_by_axis_microvolt_per_K": {"a": {"300 K": [428, 244, 113, 39], "600 K": [564, 369, 196, 72], "900 K": [637, 440, 253, 99]}, "c": {"300 K": [383, 202, 95, 43], "600 K": [530, 338, 183, 80], "900 K": [624, 428, 249, 110]}}, "conductivity_over_relaxation_time_1e18_per_ohm_m_s": {"300 K": [0.057, 0.54, 4.5, 35], "600 K": [0.047, 0.46, 4.2, 33], "900 K": [0.04, 0.4, 3.8, 30]}, "conductivity_over_relaxation_time_by_axis_1e18_per_ohm_m_s": {"a": {"300 K": [0.046, 0.46, 4.4, 35], "600 K": [0.044, 0.43, 4.2, 33], "900 K": [0.039, 0.39, 3.8, 30]}, "c": {"300 K": [0.079, 0.7, 4.7, 35], "600 K": [0.053, 0.51, 4.3, 34], "900 K": [0.043, 0.42, 3.9, 31]}}, "fermi_level_below_the_valence_band_top_eV": {"300 K": [-0.05, 0.01, 0.12, 0.35], "600 K": [-0.18, -0.06, 0.08, 0.33], "900 K": [-0.34, -0.16, 0.03, 0.3]}, "conductivity_mass_in_electron_masses": {"300 K": [0.49, 0.52, 0.63, 0.81], "600 K": [0.6, 0.61, 0.66, 0.85], "900 K": [0.7, 0.7, 0.74, 0.94]}, "seebeck_mass_in_electron_masses": {"300 K": [0.51, 0.56, 0.84, 1.3], "600 K": [0.78, 0.81, 0.96, 1.3], "900 K": [0.98, 0.99, 1.1, 1.2]}, "highest_power_factor_over_relaxation_time_1e10_W_per_m_K2_s": {"300 K": 6.3, "600 K": 21, "900 K": 35}, "doping_at_that_power_factor_per_cm3": {"300 K": 3e+20, "600 K": 5e+20, "900 K": 5e+20}, "seebeck_coefficient_at_that_power_factor_microvolt_per_K": {"300 K": 67, "600 K": 107, "900 K": 139}, "with_a_coefficient_of_at_least_100_microvolt_per_K": {"highest_power_factor_over_relaxation_time_1e10_W_per_m_K2_s": {"300 K": 5.4}, "doping_at_that_power_factor_per_cm3": {"300 K": 1e+20}, "seebeck_coefficient_at_that_power_factor_microvolt_per_K": {"300 K": 100}}, "gap_of_these_bands_eV": 1.94}, "ground_state": {"method": "r²SCAN+rVV10", "program": "dft", "energy_above_hull_meV_per_atom": 0, "magnetic_order": "none"}, "notes_on_the_results": {"notes": ["The bands are r²SCAN's, corrected by a fit to HSE06's own levels at 37 k-points. Near the edges the fit misses a point that is left out of it by about 2 meV, on average.", "The bands have a gap of 1.94 eV, against a gap of 1.59 eV in r²SCAN with spin–orbit coupling.", "Within 0.3 eV of their top, the valence bands have maxima at Γ (one valley) and at Γ (one valley, 0.14 eV lower).", "The highest power factor is sought among the dopings of 10¹⁷ to 10²¹ per cm³ that give the coefficient the carriers' own sign, and leave the Fermi level within 0.5 eV of the gap. At 300 K its coefficient is under 100 μV/K in size, so the carriers' own conduction of heat would leave a poor thermoelectric."]}, "run_times": {"this_property": ["r²SCAN single point, 2 runs (8 atoms): 8 s (36 k-points) and 14 s (147 k-points) on 4 vCPUs (Intel Xeon).", "r²SCAN single point with band energies, 2 runs (8 atoms, 36 k-points): 11 s (bands at 3 k-points) and 27 s (bands at 49 k-points) on 4 vCPUs (Intel Xeon).", "r²SCAN+SOC single point with band energies, 3 runs (8 atoms, 36 k-points): from 19 s (bands at 20 k-points) to 62 s (bands at 57 k-points) on 16 vCPUs, summing to 2.0 min.", "r²SCAN+SOC single point with band energies, 2 runs (8 atoms, 36 k-points): 29 s (bands at 8 k-points) and 44 s (bands at 5 k-points) on 4 vCPUs (AMD EPYC).", "Gaussian-process model of a hybrid's correction to the bands, 3 runs: 1 s each on 4 vCPUs (AMD EPYC), summing to 3 s.", "HSE06+SOC single point with band energies, 2 runs (8 atoms, 16 k-points, light settings): 4.6 min (bands at 18 k-points) and 4.8 min (bands at 14 k-points) on 16 vCPUs (AMD EPYC).", "BoltzTraP2, band interpolation and Boltzmann transport (8 atoms, 14 bands, 123 irreducible k-points): 8 s on 4 vCPUs (AMD EPYC).", "BoltzTraP2, band interpolation and search for valleys (8 atoms, 14 bands, 123 irreducible k-points): 7 s on 4 vCPUs (AMD EPYC).", "Together these used 3.2 vCPU-hours."]}}